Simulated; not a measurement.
{"formula": "U6Co12Ge4C", "space_group": "Im-3m", "property": "electric field gradients and quadrupole couplings", "method": {"name": "r²SCAN", "program": "dft", "known_error": "In our tests on 74 crystals, none a known magnet or with a U, 83 quadrupole couplings lay typically 10% from the measured ones, but small ones can be far off, and in four salts with nearly degenerate d orbitals Fe's Mössbauer splittings were mostly 1.6 to 3 times too large."}, "notes": ["The gradients are for atoms at rest. Vzz is the tensor's principal value of largest size. A coupling is the size of eQVzz/h, for the isotope's tabulated quadrupole moment Q (Stone, IAEA, INDC(NDS)-0833, 2021).", "Spin–orbit coupling is left out, which can move the gradients at and beside U. In our tests it moved some heavy elements' by next to nothing, and Bi's in Bi₂Se₃ by over half.", "The gradients are those of the magnetic state, whose order, uneven filling of the orbitals or slight distortion can give a site a gradient or an asymmetry that the structure's symmetry forbids. Where it makes a site's atoms differ, the largest is given. An NQR line leaves out the hyperfine field of that order, which would split it.", "The remaining notes are on the crystal's structure and ground state.", "A partly filled 5f shell has several states in r²SCAN, and a calculation can end in one that is up to 0.1 eV per atom above the lowest, with another gap and another ranking of the magnetic orders. In our tests, r²SCAN's volumes for metals with moments on uranium ran from 4% too small to 7% too large.", "DFT can miss strong correlation in the 5f bands of uranium, so the real states at the Fermi level may be quite different.", "r²SCAN can give a metal moments that are too large, or that the real one lacks, and can choose the wrong order."], "caution": "Some of these results are doubtful; see the notes after them.", "structure": {"cell": {"a": 8.717}, "sites": [["U", "12e", 0.2831, 0, 0], ["Co", "24h", 0, 0.3494, 0.3494], ["Ge", "8c", 0.25, 0.25, 0.25], ["C", "2a", 0, 0, 0]], "relaxed_in": "r²SCAN", "starting_structure": "a calculated one from the Materials Project"}, "values": {"sites": {"U": {"Vzz_1e21_V_per_m2": null}, "Co": {"Vzz_1e21_V_per_m2": -3.65, "asymmetry": 0.84, "Vzz_axis": "along ⟨110⟩", "isotope": "59Co", "quadrupole_coupling_size_MHz": 37.0, "highest_NQR_line_MHz": 7.34}, "Ge": {"Vzz_1e21_V_per_m2": -1.4, "asymmetry": 0.0, "isotope": "73Ge", "quadrupole_coupling_size_MHz": 6.64, "highest_NQR_line_MHz": 1.11}, "C": {"Vzz_1e21_V_per_m2": 0.0}}}, "ground_state": {"method": "r²SCAN", "program": "dft", "energy_above_hull_meV_per_atom": 0, "magnetic_order": "ferrimagnetic"}, "notes_on_the_results": {"notes": ["In 10²¹ V/m², Vzz comes out as +5.5 (asymmetry 0.00) at U. That isn't given as a value, since the f shell may be partly filled, and this calculation can't be relied on for which of its orbitals are filled.", "By Löwdin's projections, Co's d orbitals hold 7.79 electrons, and dxy + dx²−y² − (dxz + dyz)/2 − dz² is +0.04, with z along the axis of Vzz. These counts move charge from anions to cations, so they compare only between sites with like neighbours, and to about 0.03 electron. A positive imbalance makes Vzz more positive, but uneven p orbitals, which aren't counted, often outweigh it.", "At Ge, a coarser mesh of k-points may change the gradient by up to a quarter, or by 0.04 × 10²¹ V/m² where it is small.", "Where the asymmetry is near 1, Vzz's sign and axis say little.", "The remaining notes are on the crystal's structure and ground state.", "The ground state's moments on uranium are the spins alone, without the orbital moments that spin–orbit coupling brings. The real moments on uranium, and their order, may be quite different, and in many such metals they vanish."]}, "run_times": {"this_property": ["r²SCAN single point with electric field gradients, 2 runs (23 atoms, spin-polarised): 60 s (7×7×7 k-mesh) and 1.7 min (9×9×9 k-mesh) on 16 vCPUs (AMD EPYC).", "r²SCAN single point (23 atoms, 256 k-points, spin-polarised): 79 s on 16 vCPUs (AMD EPYC).", "Together these used 64 vCPU-minutes."]}}